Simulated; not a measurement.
{"formula": "Ga5As2PS3", "space_group": "Pmm2", "property": "spin–orbit splittings at the band edges", "method": {"name": "r²SCAN with spin–orbit coupling", "program": "dft", "known_error": "In our tests on 11 semiconductors with no atom heavier than tellurium, r²SCAN's split-off energies were typically 5% under the measured ones (in Carrier and Wei, arXiv:cond-mat/0403409), while its gaps are usually too narrow, and its spin splittings have had only one test against measurement (Sakano et al., arXiv:1205.3005)."}, "notes": ["The bands, and so the gap, were made self-consistent with spin–orbit coupling, with no atom moved.", "The remaining notes are on the crystal's structure and ground state.", "The gap in r²SCAN is typically 20 to 30% too narrow, by our tests."], "values": {"r²SCAN_gap_without_the_coupling_eV": 1.63, "r²SCAN_gap_with_the_coupling_eV": 1.62, "valence_top_at": "Γ", "conduction_bottom_at": "Γ", "valence_spin_splitting_meV": 0, "valence_spin_splitting_coefficient_α_eV_Å": 0.11, "conduction_spin_splitting_meV": 0, "conduction_spin_splitting_coefficient_α_eV_Å": 0.05}, "structure": {"cell": {"a": 3.853, "b": 11.556, "c": 5.521}, "sites": [["Ga", "1a", 0, 0, 0], ["Ga", "2g", 0, 0.3448, 0.0127], ["Ga", "2h", 0.5, 0.1686, 0.4881], ["As", "2g", 0, 0.174, 0.7508], ["P", "1c", 0.5, 0, 0.2465], ["S", "1b", 0, 0.5, 0.7801], ["S", "2h", 0.5, 0.3373, 0.2628]], "relaxed_in": "r²SCAN", "starting_structure": "a calculated one, made by putting other elements into a structure from the Materials Project or the Crystallography Open Database and relaxing it with the learned potential PET-OMat"}, "ground_state": {"method": "r²SCAN", "program": "dft", "energy_above_hull_meV_per_atom": 17, "magnetic_order": "none"}, "notes_on_the_results": {"notes": ["Without the coupling, neither edge is a threefold level that lies clear of the other bands, so no split-off energy is given.", "Spins at the valence edge: the band's two branches lie within 1 meV of each other. Near Γ they part by 2αk, with a linear coefficient α of 0.11 eV Å along [1 0 0] and next to nothing across it. The spins keep mostly to one axis, along [0 1 0]. Their component along it makes up 98% of their squared length, with each direction of k weighted by its splitting squared. Rashba's pattern makes up 37% of the spins' squared length, with the same weights.", "Spins at the conduction edge: the band's two branches lie within 1 meV of each other. Near Γ they part by 2αk, with a linear coefficient α of 0.05 eV Å along [0 1 0], under 0.05 along [1 0 0], and next to nothing at right angles to both. The spins circle round the point at right angles to k, in Rashba's pattern. Their component along any one axis makes up at most 75% of their squared length, with each direction of k weighted by its splitting squared. Rashba's pattern makes up 93% of the spins' squared length, with the same weights."]}, "run_times": {"this_property": ["r²SCAN+SOC single point with band energies (11 atoms, 32 k-points, with a search for the band edges over many further k-points): 60 s on 16 vCPUs (AMD EPYC)."]}}